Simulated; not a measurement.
{"formula": "Ti3Au2Al", "space_group": "P4/mmm", "property": "relaxed structure and formation energy", "method": {"name": "r²SCAN", "program": "our DFT code", "known_error": "On alloys and other crystals with few anions or none in our tests, it missed measured formation enthalpies by 0.05 eV per atom and volumes by 1.5% on average. Its competing phases and elements may have used any of our builds. Put on one zero, their energies agreed within 0.13 meV per atom in nine of ten, but about one magnetic run in fifty ended in another state."}, "notes": ["A learned potential took the relaxation's first steps, and DFT finished it. No distortion of lower symmetry was looked for, except any that an order of spins or orbitals brings, so the crystal may be unstable against one.", "The values with spin–orbit coupling rest on a further run, with no atom moved and the spins started along c. All the others leave it out. In our tests on six compounds, our DFT code and VASP differed by 0.01 eV per atom on average in the coupling's effect on the formation energy.", "The hull is built from a list of measured and predicted phases of these elements, in the same method. Most of those were relaxed by a learned potential and then loosely by DFT, which in a few left the potential's cell as it was.", "In our tests the cohesive energies of 22 transition metals missed by 0.4 eV per atom on average, and a compound carries its elements' errors in proportion.", "The states at the Fermi level are averaged over about 0.1 eV.", "A label such as Ti1 counts that element's sites, in the structure's order.", "The formation energy is relative to ω-Ti (lower in r²SCAN than its usual form), fcc Au and fcc Al.", "Our list of phases has no other structure of this formula, so none was compared.", "r²SCAN can give a metal moments that are too large, or that the real one lacks, and can choose the wrong order."], "values": {"formation_energy_eV_per_atom": -0.44, "energy_above_hull_meV_per_atom": 64, "cohesive_energy_eV_per_atom": 4.52, "band_gap_eV": 0.0, "states_at_fermi_level_per_eV_per_atom": 0.56, "unenhanced_sommerfeld_coefficient_mJ_per_K2_per_mol_of_atoms": 1.33, "density_g_per_cm3": 9.37, "volume_Å3_per_atom": 16.67, "magnetic_order": "ferrimagnetic", "kind_of_order_is_decided_in_this_method": true, "net_moment_μB_per_formula_unit": 0.82, "formation_energy_with_spin_orbit_eV_per_atom": -0.467, "band_gap_with_spin_orbit_eV": 0.0, "states_at_fermi_level_with_spin_orbit_per_eV_per_atom": 0.56, "dimensions_of_bonding": 3, "is_polar": false, "nearest_neighbours_Å": {"Ti–Al": 2.84, "Ti–Au": 2.86}, "neighbours": {"Ti1": "8 Au at 2.86 Å and 4 Ti at 2.89 Å [cuboctahedron]", "Ti2": "4 Al at 2.84 Å, 4 Au at 2.87 Å and 4 Ti at 2.89 Å [cuboctahedron]", "Au": "8 Ti (4 at 2.86 and 4 at 2.87 Å) and 4 Au at 2.89 Å [cuboctahedron]", "Al": "8 Ti at 2.84 Å and 4 Al at 2.89 Å [cuboctahedron]"}, "shortest_distances_of_other_pairs_Å": {"Au–Al": 3.98}, "lowest_mixture_of_other_formulas": [{"formula": "Ti2AuAl", "space_group": "P4/mmm", "share_of_atoms": 0.667, "formation_energy_eV_per_atom": -0.519, "structure_is_from": "OQMD"}, {"formula": "TiAu", "space_group": "Pmma", "share_of_atoms": 0.333, "formation_energy_eV_per_atom": -0.478, "structure_is_from": "the Materials Project"}], "energy_above_that_mixture_meV_per_atom": 64}, "structure": {"cell": {"a": 2.891, "c": 11.965}, "sites": [["Ti", "1a", 0, 0, 0], ["Ti", "2g", 0, 0, 0.3352], ["Au", "2h", 0.5, 0.5, 0.1672], ["Al", "1d", 0.5, 0.5, 0.5]], "relaxed_in": "r²SCAN", "before_relaxation": {"source": "a calculated one from the Alexandria database", "space_group": "P4/mmm", "cell": {"a": 2.935, "c": 11.735}, "sites": [["Ti", "1a", 0, 0, 0], ["Ti", "2g", 0, 0, 0.3366], ["Au", "2h", 0.5, 0.5, 0.167], ["Al", "1d", 0.5, 0.5, 0.5]]}}, "run_times": {"relaxation_and_ground_state": ["The learned potential PET-MAD, first guess at the structure, which DFT may not use (6 atoms): 14 s on 4 vCPUs (Intel Xeon).", "Our DFT code, r²SCAN single point, 18 runs: from 8 s (6 atoms, 288 k-points, light settings) to 82 s (12 atoms, 144 k-points, spin-polarised, light settings) on 4 vCPUs (Intel Xeon), summing to 9.4 min.", "Our DFT code, r²SCAN single point, 3 runs (spin-polarised): from 26 s (24 atoms, 108 k-points, light settings) to 73 s (24 atoms, 216 k-points) on 16 vCPUs (Intel Xeon), summing to 2.2 min.", "Our DFT code, r²SCAN relaxation, 7 runs (spin-polarised): from 13 s (6 atoms, 864 k-points, 4 steps) to 2.5 min (24 atoms, 126 k-points, 6 steps) on 16 vCPUs (Intel Xeon), summing to 7.0 min.", "Our DFT code, r²SCAN single point with band energies (6 atoms, 864 k-points, bands at 207 k-points, spin-polarised): 14 s on 16 vCPUs (Intel Xeon).", "Our DFT code, r²SCAN single point with density of states (6 atoms, 200 k-points, 1,600-point k-mesh for the density of states, spin-polarised): 26 s on 4 vCPUs (Intel Xeon).", "Our DFT code, r²SCAN+SOC single point with density of states (6 atoms, 200 k-points, 1,600-point k-mesh for the density of states): 41 s on 16 vCPUs (Intel Xeon).", "Together these used 3.4 vCPU-hours."]}}